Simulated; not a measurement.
{"formula": "ZrFe2B2", "space_group": "I4/mmm", "property": "Bader charges", "method": {"name": "r²SCAN, with Bader's analysis of the density", "program": "our DFT code", "known_error": "In our tests on over 100 crystals, our DFT code's and VASP's mean charges of an element differed by 0.01 e in the median, and by about 0.3 e at most, in perchlorates, where our DFT code's match a calculation with all the electrons."}, "notes": ["A Bader charge is not an oxidation state: in a salt it's usually smaller, and in an alloy it also counts how the atoms share the space.", "Our own script averages the atoms' charges, and gives any maximum of the density on a bond between two like atoms of a non-metal or metalloid to those atoms.", "Electrons between the atoms, as in an electride, count as an atom's unless the density has a maximum there.", "The remaining notes are on the crystal's structure and ground state.", "r²SCAN puts the magnetic metals Cr, Fe and Co too low in energy beside many of their compounds, so one that has been made can seem unstable, most of all where that element is among its competing phases.", "r²SCAN can give a metal moments that are too large, or that the real one lacks, and can choose the wrong order."], "structure": {"cell": {"a": 3.394, "c": 9.26}, "sites": [["Zr", "2a", 0, 0, 0], ["Fe", "4d", 0, 0.5, 0.25], ["B", "4e", 0, 0, 0.4029]], "relaxed_in": "r²SCAN", "starting_structure": "a calculated one from the Open Quantum Materials Database"}, "values": {"mean_charges_e": {"Zr": 1.76, "Fe": 0.11, "B": -0.99}, "mean_basin_volumes_Å3": {"Zr": 11.7, "Fe": 10.7, "B": 10.1}}, "ground_state": {"method": "r²SCAN", "program": "our DFT code", "energy_above_hull_meV_per_atom": 89, "magnetic_order": "ferromagnetic"}, "run_times": {"this_property": ["Our DFT code, r²SCAN single point with Bader charges (5 atoms, 1,728 k-points, spin-polarised): 28 s on 4 vCPUs (AMD EPYC)."]}}